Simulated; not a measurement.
{"title": "GeH₃Cl(g) → GeH₃* + Cl*, at whichever two nearby dimer atoms give the lowest path (bare Ge and bare Ge) on Ge(001)-2×1", "sort": "dissociative adsorption", "process": "epitaxy on Ge from the vapour, or its doping, pretreatment or contamination", "equation": "GeH₃Cl(g) → GeH₃* + Cl*", "surface": "Ge(001)-2×1: rows of dimers, eight to a cell. It is clean. The site is whichever two nearby dimer atoms give the lowest path (Ge and Ge), which are bare. In the equation, * marks a group on the surface.", "molecules": ["chlorogermane"], "series": [{"series": "dissociative adsorption, as the reaction changes (crystal: Ge; face: (001)-2×1; cover of the other sites: none; at whichever two nearby dimer atoms give the lowest path (bare Ge and bare Ge))", "what_changes": "the reaction", "here": "GeH₃Cl(g) → GeH₃* + Cl*"}, {"series": "dissociative adsorption, as the crystal changes (reaction: GeH₃Cl(g) → GeH₃* + Cl*; face: (001)-2×1; cover of the other sites: none; site: whichever two nearby dimer atoms give the lowest path)", "what_changes": "the crystal", "here": "Ge, at whichever two nearby dimer atoms give the lowest path (bare Ge and bare Ge)"}], "method": {"slab": "The slab has 7 atomic layers, and was built at the bulk's r²SCAN+rVV10 lattice constants. Its lowest two layers are held, as is the underside's ending of H. The top's reconstruction and cover were chosen, and weren't tested against others. For this record DFT relaxed all but the 64 held atoms of the slab's 144 (Ge₁₁₂H₃₂), in a periodic cell of 16.00 by 16.00 Å at 90° (2.56 nm²) that is 27.5 Å high.", "dft": "Plane-wave PAW DFT in our DFT code, with a cutoff of 510 eV (around which the plane waves fade out), the single k-point (0.25, 0.25), Gaussian smearing of 0.02 eV and a dipole correction. Each gas is one molecule in a box, at the same cutoff. Structures were converged on r²SCAN+rVV10's own forces, to 0.03 eV/Å unless a doubt says otherwise, by our optimiser, in which a learned potential only chooses the next point. Each energy is then a single point with a search for lower electronic states, magnetic ones included. The values in HSE06-D3(BJ), rev-vdW-DF2 and RPBE are such single points on r²SCAN+rVV10's structures, and not those methods' own minima or saddles. RPBE has no dispersion term, so can put a state that dispersion binds, as it does a large adsorbed molecule, far too high.", "search": "Paths were searched with the potential PET-MAD (PET-MAD-S 1.6, learned from r²SCAN without spin), with D3(BJ) added. From 10 choices of reacting atoms it relaxed 142 poses with the bonds half made, tried to climb from 19 of them to saddles, and drove the bonds from 10 other starts, and found 10 paths, repeats included. The choices were of these sorts: the two halves go to the two atoms of one dimer; the two halves go to neighbouring atoms of two dimers in one row; the two halves go to facing atoms of two dimer rows; the two halves go to opposite ends of two neighbouring dimers. One of the lowest paths was then tried in DFT. A lower path, or another reaction altogether, may exist. Any barrier between the gas and the path's start wasn't searched for in DFT. For the adsorbed gas, DFT also began from a like step's form, with this step's elements put in and relaxed on a learned potential.", "zero_point_terms": "They are harmonic, from the vibrations of 13 atoms at and around the reacting bonds, with all the others held. Each is for r²SCAN+rVV10's own states, and needn't suit a method whose value is between others."}, "known_errors": ["This sort of step missed our check against measurements. Against 3 measured activation energies of hydrides' and HCl's sticking on Si(001) and Ge(001), with zero-point terms added and the lowest of our mechanisms for each, r²SCAN+rVV10 was off by 0.33 eV on average (98% of their mean size), and too low in each. On the same structures the error was 0.26 eV (77%) in HSE06-D3(BJ), 0.21 eV (62%) in rev-vdW-DF2, 0.19 eV (57%) in RPBE. An apparent activation energy of sticking is only a rough measure of the saddle's energy from the gas.", "In 94 random steps of this kind, a second search with two to four times the tries found a path more than 0.1 eV lower, or one with no barrier, in 6, where barriers averaged 1.0 eV. Six slower ones hadn't ended, and neither search can find a mechanism that wasn't among its routes.", "On our structures, mostly of non-metals, VASP's single points repeated 133 of r²SCAN+rVV10's barriers to 0.008 eV on average (1% of their mean size), and 159 reaction energies to 0.012 eV (1%). A finer k-mesh moved such values by under 0.01 eV on average (under 1%), and by 0.17 eV at most.", "Energies are electronic ones, extrapolated to no smearing, with no zero-point, thermal or entropy terms and no spin–orbit coupling. They hold for this slab and coverage, and the slab's size wasn't varied for this case."], "reacting_bonds": {"site_and_mechanism": "the two halves go to facing atoms of two dimer rows", "bonds_to_form": ["Ge145–Ge10", "Cl146–Ge11"], "bonds_to_break": ["Ge145–Cl146"]}, "outcome": "No barrier was found along this path. DFT followed it downhill to the reacted state. It starts 0.22 eV below the reactants apart, with the gas's nearest atom 3.4 Å from one of the surface's. The gas can also stay whole, as the adsorbed complex, and the barrier from that is unknown.", "values": [{"quantity": "barrier from the path's start to its end", "definition": "No saddle was found, in r²SCAN+rVV10. The other methods didn't test that.", "eV": {"r²SCAN+rVV10": 0.0}}, {"quantity": "adsorption energy", "definition": "The energy of the adsorbed complex less that of the reactants apart. It's negative where the gas binds, before it reacts. Only places near the reacting sites were searched.", "eV": {"r²SCAN+rVV10": -0.62, "HSE06-D3(BJ)": -0.75, "rev-vdW-DF2": -0.54, "RPBE": 0.14}, "agreement": "The slab's 3 methods with dispersion agree on the sign, and span 0.21 eV, or 34% of r²SCAN+rVV10's value. RPBE, without dispersion, has the opposite sign to r²SCAN+rVV10.", "zero_point_term_to_add_eV": {"r²SCAN+rVV10": 0.01}}, {"quantity": "reaction energy", "definition": "The energy of the path's end less that of the reactants apart. It's negative where the step releases energy. The product is the minimum in which this path ends, and may not be the lowest.", "eV": {"r²SCAN+rVV10": -1.57, "HSE06-D3(BJ)": -1.63, "rev-vdW-DF2": -1.31, "RPBE": -0.82}, "agreement": "The slab's 3 methods with dispersion agree on the sign, and span 0.32 eV, or 20% of r²SCAN+rVV10's value. RPBE, without dispersion, has the same sign as r²SCAN+rVV10.", "zero_point_term_to_add_eV": {"r²SCAN+rVV10": 0.01}}, {"quantity": "reaction energy to the lowest product found", "definition": "The same equation's energy, to the lowest product of a separate search over sites and conformers, which a learned potential proposed and DFT relaxed. No path to that product was calculated. This case's series take this value. Its route or site, before it relaxed: the two halves go to the two atoms of one dimer. In it Ge11 is bonded to Cl146, Ge23, Ge27 and Ge12; Ge12 is bonded to Ge145, Ge28, Ge24 and Ge11; Ge145 is bonded to H147, H149, H148 and Ge12; Cl146 is bonded to Ge11.", "eV": {"r²SCAN+rVV10": -1.9, "HSE06-D3(BJ)": -1.99, "rev-vdW-DF2": -1.58, "RPBE": -1.11}, "agreement": "The slab's 3 methods with dispersion agree on the sign, and span 0.41 eV, or 22% of r²SCAN+rVV10's value. RPBE, without dispersion, has the same sign as r²SCAN+rVV10."}], "states": {"about": "All of these are r²SCAN+rVV10's, unless a key names another method. An atom's number is its place in the cell, and a bonded neighbour is any atom within about 1.3 times the sum of the covalent radii, which at a saddle can be a mere contact. Energies count from the surface before the step, with any arriving gas far away. Stiff vibrations are the harmonic ones above 1300 cm⁻¹, of the atoms around the reacting bonds alone. Bader's charges are left out where their basins were doubtful, and on a slab with covalent bonds between like atoms, where their signs can mislead. Löwdin's are on another scale, and are too positive by the electrons that their orbitals miss, as their mean shows. A slab's gap and edges are those of the whole thin slab at its k-points, surface states and underside included, so they aren't the material's own. Those points omit Γ, so they can overstate even the slab's gap, and serve only to compare states. Where a molecule has no bound empty level, its LUMO is a state of its box. The dipole is the whole cell's, and is positive where its positive end is on top.", "in_order": [{"state": "the surface before the step", "is": "a minimum", "bonded_neighbours_Å": {"Ge10": "Ge22 2.53, Ge9 2.53, Ge26 2.53", "Ge11": "Ge27 2.44, Ge23 2.44, Ge12 2.53"}, "loewdin_charges_e": {"Ge10": -0.09, "Ge11": 0.2, "mean of all atoms": 0.03}, "gap_eV": {"r²SCAN+rVV10": 0.72, "HSE06-D3(BJ)": 1.07}, "band_edges_from_the_vacuum_eV": {"r²SCAN+rVV10": {"highest_filled": -5.14, "lowest_empty": -4.41}, "HSE06-D3(BJ)": {"highest_filled": -5.23, "lowest_empty": -4.15}}, "dipole_e_Å": -0.1}, {"state": "the arriving gas", "is": "a molecule of GeH₃Cl", "lengths_Å": {"Ge145–Cl146": 2.16}, "stiff_vibrations_per_cm": [2168, 2184, 2184], "bonded_neighbours_Å": {"Ge145": "H147 1.52, H149 1.52, H148 1.52, Cl146 2.16", "Cl146": "Ge145 2.16"}, "loewdin_charges_e": {"Ge145": 0.65, "Cl146": -0.29, "mean of all atoms": 0.05}, "homo_lumo_gap_eV": {"r²SCAN+rVV10": 6.65, "HSE06-D3(BJ)": 7.32}}, {"state": "the adsorbed complex", "is": "a minimum off the path, the lowest that was found with the gas whole, which may lie at another site", "energy_eV": -0.62, "lengths_Å": {"Ge145–Cl146": 2.21, "Cl146–Ge11": 2.65, "H147–Ge10": 2.84}, "stiff_vibrations_per_cm": [2126, 2184, 2205], "bonded_neighbours_Å": {"Ge10": "Ge26 2.44, Ge22 2.45, Ge9 2.53", "Ge11": "Ge27 2.47, Ge23 2.47, Ge12 2.56, Cl146 2.65", "Ge145": "H148 1.51, H149 1.52, H147 1.52, Cl146 2.21", "Cl146": "Ge145 2.21, Ge11 2.65", "H147": "Ge145 1.52"}, "loewdin_charges_e": {"Ge10": 0.17, "Ge11": 0.19, "Ge145": 0.63, "Cl146": -0.14, "H147": -0.04, "mean of all atoms": 0.03}, "gap_eV": {"r²SCAN+rVV10": 0.72, "HSE06-D3(BJ)": 1.07}, "dipole_e_Å": 0.17}, {"state": "the path's start", "is": "no minimum, but the point from which DFT's free relaxation began, as the potential's search placed it", "energy_eV": -0.22, "lengths_Å": {"Ge145–Ge10": 4.13, "Cl146–Ge11": 4.24, "Ge145–Cl146": 2.16}}, {"state": "the path's end", "is": "a minimum", "energy_eV": -1.57, "lengths_Å": {"Ge145–Ge10": 2.43, "Cl146–Ge11": 2.22, "Ge145–Cl146": 4.0}, "stiff_vibrations_per_cm": [2129, 2150, 2170], "bonded_neighbours_Å": {"Ge10": "Ge145 2.43, Ge26 2.46, Ge22 2.46, Ge9 2.50", "Ge11": "Cl146 2.22, Ge23 2.47, Ge27 2.47, Ge12 2.60", "Ge145": "H147 1.52, H149 1.52, H148 1.53, Ge10 2.43", "Cl146": "Ge11 2.22"}, "loewdin_charges_e": {"Ge10": 0.02, "Ge11": 0.28, "Ge145": 0.31, "Cl146": -0.31, "mean of all atoms": 0.03}, "gap_eV": {"r²SCAN+rVV10": 0.54, "HSE06-D3(BJ)": 0.87}, "dipole_e_Å": -0.24}]}, "structures": {"about": "Positions in Å of the reacting groups and the atoms that hold them, with the vacuum along +z. The slab is periodic in its plane, so two bonded atoms may be printed a cell apart. The minima and saddles are r²SCAN+rVV10's.", "the path's start": "Ge9 0.98 8.00 14.89; Ge10 3.36 8.01 15.73; Ge11 9.00 8.00 14.94; Ge12 11.39 8.00 15.76; Ge22 3.92 6.13 14.13; Ge23 8.09 5.88 14.14; Ge26 3.92 9.88 14.13; Ge27 8.09 10.13 14.14; Ge145 5.99 7.89 18.92; Cl146 8.13 8.07 19.09; H147 5.73 6.84 17.85; H148 5.48 7.45 20.29; H149 5.47 9.26 18.53", "the path's end": "Ge9 0.79 8.00 14.89; Ge10 3.25 8.01 15.32; Ge11 8.81 8.00 15.28; Ge12 11.35 8.00 15.82; Ge22 3.96 6.02 14.07; Ge23 8.14 5.92 14.14; Ge26 3.96 9.99 14.05; Ge27 8.13 10.08 14.14; Ge145 3.74 8.09 17.70; Cl146 7.71 7.99 17.21; H147 4.60 6.90 18.09; H148 2.41 8.04 18.44; H149 4.45 9.40 18.01"}, "run_times": ["relaxations with the learned potential PET-MAD and D3(BJ) (144 atoms): 27 s on 8 vCPUs (AMD EPYC).", "r²SCAN+rVV10 relaxation in our DFT code, with the learned potential PET-MAD choosing the steps, 11 runs (144 to 151 atoms): 70 to 913 s each on 16 vCPUs (AMD EPYC, AMD EPYC 9755, Intel Xeon).", "r²SCAN+rVV10 single point in our DFT code, with a search for lower electronic states, 12 runs (144 to 149 atoms): 153 to 1,744 s each on 16 vCPUs (AMD EPYC, AMD EPYC 9755, Intel Xeon, Intel Xeon 6975P-C).", "search for the step's paths with the learned potential PET-MAD and D3(BJ) (149 atoms): 5,656 s on 16 vCPUs (AMD EPYC).", "r²SCAN+rVV10 relaxation of a molecule in our DFT code, with the learned potential PET-MAD choosing the steps (5 atoms): 51 s on 8 vCPUs (Intel Xeon).", "r²SCAN+rVV10 single point of a molecule in our DFT code, with a search for lower electronic states (5 atoms): 28 s on 8 vCPUs (AMD EPYC).", "r²SCAN+rVV10 search for saddles and their ends in our DFT code, with the learned potential PET-MAD choosing the steps (149 atoms): 949 s on 16 vCPUs (AMD EPYC).", "rev-vdW-DF2 single point of a molecule in our DFT code, with a search for lower electronic states (5 atoms): 19 s on 8 vCPUs (AMD EPYC).", "RPBE single point of a molecule in our DFT code, with a search for lower electronic states (5 atoms): 12 s on 8 vCPUs (AMD EPYC).", "HSE06-D3(BJ) single point of a molecule in our DFT code, with a search for lower electronic states (5 atoms): 21 s on 8 vCPUs (AMD EPYC).", "rev-vdW-DF2 single point in our DFT code, with a search for lower electronic states, 2 runs (144 to 149 atoms): 159 to 403 s each on 16 vCPUs (AMD EPYC, Intel Xeon).", "RPBE single point in our DFT code, with a search for lower electronic states, 2 runs (144 to 149 atoms): 130 to 192 s each on 16 vCPUs (AMD EPYC).", "HSE06-D3(BJ) single point in our DFT code, with a search for lower electronic states (144 atoms): 44 s on one H200.", "rev-vdW-DF2 single points on 2 structures in our DFT code, with a search for lower electronic states (149 atoms): 842 s on 16 vCPUs (AMD EPYC 9755).", "RPBE single points on 2 structures in our DFT code, with a search for lower electronic states (149 atoms): 760 s on 16 vCPUs (AMD EPYC 9755).", "HSE06-D3(BJ) single points on 2 structures in our DFT code, with a search for lower electronic states (149 atoms): 75 s on one H100.", "r²SCAN+rVV10 force constants by finite differences in our DFT code, 3 runs (144 to 149 atoms): 1,836 to 5,186 s each on 16 vCPUs (AMD EPYC, AMD EPYC 9755).", "r²SCAN+rVV10 force constants by finite differences in our DFT code (5 atoms): 81 s on 8 vCPUs (AMD EPYC).", "search for the lowest product with the learned potential PET-MAD and D3(BJ) (149 atoms): 264 s on 16 vCPUs (Intel Xeon).", "HSE06-D3(BJ) single point in our DFT code, with a search for lower electronic states (149 atoms): 42 s on one H100."]}